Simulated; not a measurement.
{"formula": "Na2ZnGaF8", "space_group": "Cmmm", "property": "relaxed structure and formation energy", "method": {"name": "r²SCAN", "program": "dft", "known_error": "On oxides and halides in our tests, it missed measured formation enthalpies by 0.07 eV per atom and volumes by 1% on average. Its competing phases and elements may have used any of our builds. Put on one zero, their energies agreed within 0.13 meV per atom in nine of ten, but about one magnetic run in fifty ended in another state."}, "notes": ["A learned potential took the relaxation's first steps, and DFT finished it. No distortion of lower symmetry was looked for, except any that an order of spins or orbitals brings, so the crystal may be unstable against one.", "The hull is built from a list of measured and predicted phases of these elements, in the same method. Most of those were relaxed by a learned potential and then loosely by DFT, which in a few left the potential's cell as it was.", "A label such as F1 counts that element's sites, in the structure's order.", "The formation energy is relative to bcc Na, hcp Zn, α-Ga and F₂ molecules.", "Our list of phases has no other structure of this formula, so none was compared.", "Its gap is called direct or indirect in the zone of the magnetic cell, which is twice as large as the crystal's primitive cell and folds its bands.", "By the formula's charges, its anions' p bands have holes, which r²SCAN tends to spread too far. A real crystal would probably trap those, on single anions or between two, and so have a wider gap.", "r²SCAN can choose the wrong magnetic order, or give one to a crystal that really has none."], "structure": {"cell": {"a": 6.817, "b": 7.102, "c": 6.185}, "sites": [["Na", "4k", 0, 0, 0.2552], ["Zn", "2b", 0.5, 0, 0], ["Ga", "2c", 0.5, 0, 0.5], ["F", "4g", 0.2335, 0, 0], ["F", "4h", 0.2324, 0, 0.5], ["F", "8n", 0, 0.3229, 0.2575]], "relaxed_in": "r²SCAN", "before_relaxation": {"source": "a calculated one from the Alexandria database", "space_group": "Cmmm", "cell": {"a": 6.93, "b": 7.285, "c": 6.349}, "sites": [["Na", "4k", 0, 0, 0.2536], ["Zn", "2b", 0.5, 0, 0], ["Ga", "2c", 0.5, 0, 0.5], ["F", "4g", 0.2305, 0, 0], ["F", "4h", 0.2313, 0, 0.5], ["F", "8n", 0, 0.3238, 0.2628]]}}, "values": {"formation_energy_eV_per_atom": -2.607, "energy_above_hull_meV_per_atom": 50, "cohesive_energy_eV_per_atom": 3.73, "band_gap_eV": 0.47, "gap_is_direct": false, "least_direct_gap_eV": 0.49, "density_g_per_cm3": 3.69, "volume_Å3_per_atom": 12.48, "magnetic_order": "antiferromagnetic", "kind_of_order_is_decided_in_this_method": true, "net_moment_μB_per_formula_unit": 0.0, "dimensions_of_bonding": 3, "is_polar": false, "nearest_neighbours_Å": {"Ga–F": 1.82, "Zn–F": 1.82, "Na–F": 2.19}, "neighbours": {"Na": "6 F (2 at 2.19, 2 at 2.24 and 2 at 2.29 Å) [NaF₆ octahedron]", "Zn": "6 F (2 at 1.82 and 4 at 2.03 Å) [ZnF₆ octahedron, uneven bonds, angles 77 to 103°]", "Ga": "6 F (2 at 1.82 and 4 at 1.96 Å) [GaF₆ octahedron, angles 80 to 100°]", "F1": "1 Zn at 1.82 Å and 2 Na at 2.24 Å", "F2": "1 Ga at 1.82 Å and 2 Na at 2.19 Å", "F3": "1 Ga at 1.96 Å, 1 Zn at 2.03 Å (Ga–F–Zn 102°) and 1 Na at 2.29 Å"}, "shortest_distances_of_other_pairs_Å": {"Na–Na": 3.03, "Zn–Ga": 3.09, "Na–Ga": 3.73, "Na–Zn": 3.76}, "lowest_mixture_of_other_formulas": [{"formula": "Na3GaF6", "space_group": "P2_1/c", "share_of_atoms": 0.417, "formation_energy_eV_per_atom": -3.024, "structure_is_by_analogy": true}, {"formula": "NaZnGaF6", "space_group": "P-31c", "share_of_atoms": 0.375, "formation_energy_eV_per_atom": -2.851, "structure_is_from": "Alexandria"}, {"formula": "ZnF2", "space_group": "P4_2/mnm", "share_of_atoms": 0.125, "formation_energy_eV_per_atom": -2.591, "structure_is_from": "the Materials Project"}, {"formula": "F2", "space_group": "C2/c", "share_of_atoms": 0.083, "formation_energy_eV_per_atom": -0.048, "structure_is_from": "the Materials Project"}], "energy_above_that_mixture_meV_per_atom": 50}, "notes_on_the_results": {"notes": ["Through its 6 F, Na shares edges with 2 Na, and corners with 4 Zn and 4 Ga. Through its 6 F, Zn shares edges with 2 Ga, and corners with 8 Na. Through its 6 F, Ga shares edges with 2 Zn, and corners with 8 Na."]}, "run_times": {"relaxation_and_ground_state": ["The learned potential PET-MAD, first guess at the structure, which DFT may not use (12 atoms): 9 s on 4 vCPUs (AMD EPYC).", "r²SCAN single point, 5 runs (12 atoms): from 9 s (128 k-points, light settings) to 37 s (256 k-points, spin-polarised) on 4 vCPUs (Intel Xeon), summing to 88 s.", "r²SCAN single point, 6 runs (24 atoms, spin-polarised): from 6 s (64 k-points, light settings) to 20 s (128 k-points) on 16 vCPUs (Intel Xeon), summing to 71 s.", "r²SCAN relaxation (12 atoms, 256 k-points, spin-polarised, 6 steps): 18 s on 16 vCPUs (Intel Xeon).", "r²SCAN single point with band energies, 2 runs (24 atoms, 128 k-points, spin-polarised): 28 s (bands at 21 k-points) and 44 s (bands at 132 k-points) on 16 vCPUs (Intel Xeon).", "Together these used 49 vCPU-minutes."]}}